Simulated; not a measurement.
{"formula": "Ti4AlSi7", "space_group": "I-4m2", "property": "optical response and colour of a metal", "method": {"name": "r²SCAN", "program": "dft", "known_error": "In our tests on 21 metals, its reflectance near 633 nm missed the measured one by 4 percentage points in the median, but by 19 to 28 in copper, TiN and AuAl₂, and in an earlier test by 38 in VN."}, "notes": ["The spectrum is that of independent particles, without local fields or spin–orbit coupling. The free electrons' damping isn't calculated, but taken as 0.1 eV. The transitions between bands are smeared by 0.1 eV, and their lifetimes, which would smooth peaks and dips, are left out.", "A reflectance is a flat surface's at normal incidence, and the colour is that of its mirror reflection in daylight. They and ε are means over polarisations. The film is free-standing and has that mean ε, and the sunlight is AM1.5G. The sphere is far smaller than the wavelength, and a value for a range is a mean over photon energy.", "The lowest plasmon is taken as the first energy at which ε₁ rises through zero with an ε₂ under 2, or under 5 if that zero is sharp. The strongest peak of energy loss can lie far higher. Over 8 eV ε₁ often grazes zero, so the plasmon can be many eV wide, and another zero could have counted. Its energy hasn't been tested against measurement."], "structure": {"cell": {"a": 3.569, "c": 27.042}, "sites": [["Ti", "4e", 0, 0, 0.1768], ["Ti", "4f", 0, 0.5, 0.0762], ["Al", "2a", 0, 0, 0], ["Si", "2b", 0, 0, 0.5], ["Si", "2c", 0, 0.5, 0.25], ["Si", "2d", 0, 0.5, 0.75], ["Si", "4e", 0, 0, 0.3471], ["Si", "4f", 0, 0.5, 0.5933]], "relaxed_in": "r²SCAN", "starting_structure": "a calculated one, made by putting other elements into a structure from the Materials Project or the Crystallography Open Database and relaxing it with the learned potential PET-OMat"}, "values": {"unscreened_plasma_energy_of_free_electrons_eV": 2.53, "least_unscreened_plasma_energy_over_polarisations_eV": 1.68, "polarisation_of_plasmon_and_onset": "across c", "lowest_plasmon_eV": 19.09, "interband_onset_eV": null, "reflectance_percent": {"450 nm": 51, "550 nm": 53, "633 nm": 54, "650 nm": 54}, "permittivity_at_633_nm": {"ε1": 12, "ε2": 28}, "interband_ε2": {"0.5 eV": 29, "0.75 eV": 33, "1 eV": 34, "1.25 eV": 33, "1.5 eV": 22, "2 eV": 28, "3 eV": 20, "5 eV": 16}, "colour_CIELAB": {"L*": 78, "a*": 0, "b*": 2, "C*": 2}, "sunlight_absorbed_by_an_opaque_piece_percent": 46, "daylight_through_a_10_nm_film_percent": 17, "width_of_hyperbolic_range_eV": 0.0, "absorption_of_a_small_sphere_in_water_um2_per_um3": {"400 to 700 nm": 9.6, "700 to 1350 nm": 3.7}, "mean_interband_ε2_from_800_to_2500_nm": 31}, "ground_state": {"method": "r²SCAN", "program": "dft", "energy_above_hull_meV_per_atom": 0, "magnetic_order": "none"}, "notes_on_the_results": {"notes": ["The free electrons' plasma energy is 2.53 eV (2.9 across c and 1.7 along c). The plasmon is given for light polarised across c, where the crystal conducts best. That polarisation's ε₁ first rises through zero at 0.46 eV, but with an ε₂ of 43 that is too damped to count as a plasmon. The lowest zero that is sharp, or has little loss, is the plasmon at 19.09 eV.", "Up to 8 eV, the mean ε₂ of the transitions between bands has local peaks of 35 at 0.9 eV and 28 at 2.0 eV. For light polarised across c, the ε₂ of the transitions between bands is already over 1 at 0.3 eV, the lowest energy that is looked at, so no onset is given. A clear window, in which it stays under 1 just above the plasmon, is looked for only where the plasmon lies under 5 eV.", "At 633 nm, depending on the polarisation, it reflects 51% across c and 60% along c, a contrast of 9 points.", "The absorption of a small sphere of it in water has no strong, clear peak between 0.5 and 5 eV, but rises to 33 μm² per μm³ by 5 eV. The sphere's plasmon needs ε₁ near −3.5 and a small ε₂.", "From 4.37 eV to 5.16 eV, ε₁ is negative for one polarisation and positive for another, and that is the widest of several such stretches. But to count as hyperbolic it has to be larger in size than ε₂ in both, and no such range is 0.05 eV wide. Within that stretch it comes nearest at 4.73 eV, where ε is −2.1 + 17i across c and 2.0 + 17i along c."]}, "run_times": {"this_property": ["r²SCAN single point with independent-particle optics (12 atoms, 400 k-points, 74 empty bands, k·p interpolation between the k-points): 25 min on 4 vCPUs (AMD EPYC)."]}}